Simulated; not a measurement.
{"formula": "TiCr5P3", "space_group": "P2_1/m", "property": "magnetic ground state among collinear orders", "method": {"name": "r²SCAN", "program": "dft", "known_error": "On metals of V to Ni other than oxides and halides in our tests, it told rightly whether a magnet has a net moment or is an antiferromagnet in 82 of 96, made strong magnets' net moments 14% too large on average, and gave moments to 13 of 22 that have no magnetic order. Its competing phases and elements may have used any of our builds. Put on one zero, their energies agreed within 0.13 meV per atom in nine of ten, but about one magnetic run in fifty ended in another state."}, "notes": ["The moments are spins alone, and a site's is that within a sphere whose radius is about 0.4 of its atom's shortest bond.", "A label such as Cr1 counts that element's sites, in the structure's order.", "r²SCAN puts the magnetic metals Cr, Fe and Co too low in energy beside many of their compounds, so one that has been made can seem unstable, most of all where that element is among its competing phases.", "Plain r²SCAN's moments in the antiferromagnetic metals that we tested were about right where the measured ones are large, but 1 to 2 μB too high where those are about 2 μB or less. Plain r²SCAN also gives moments, small or large, to many metals that have no magnetic order.", "r²SCAN's large moments on Cr made several metals' volumes over 5% too large in our tests."], "caution": "Some of these results are doubtful; see the notes after them.", "values": {"magnetic_order": "antiferromagnetic", "kind_of_order_is_decided_in_this_method": true, "net_moment_μB_per_formula_unit": 0.0, "site_moments_μB": {"Cr1": [1.4, -1.4], "Cr2": [1.71, -1.71], "Cr3": [1.93, -1.93], "Cr4": [2.53, -2.53], "Cr5": [1.66, -1.66], "P3": [0.04, -0.04]}, "list_of_orders": [{"order": "the ground state's order (spins opposed in all of the Cr3–Cr3 pairs at 2.42 Å, all of the Cr2–Cr5 pairs at 2.43 Å, none of the Cr5–Cr5 pairs at 2.60 Å and all of the Cr1–Cr3 pairs at 2.63 Å)", "energy_meV_per_magnetic_atom": -111}, {"order": "spins opposed in all of the Cr3–Cr3 pairs at 2.42 Å, all of the Cr2–Cr5 pairs at 2.43 Å, all of the Cr5–Cr5 pairs at 2.60 Å and all of the Cr1–Cr3 pairs at 2.63 Å", "energy_meV_per_magnetic_atom": -93}, {"order": "spins opposed in all of the Cr3–Cr3 pairs at 2.42 Å, all of the Cr2–Cr5 pairs at 2.43 Å, all of the Cr5–Cr5 pairs at 2.60 Å and none of the Cr1–Cr3 pairs at 2.63 Å", "energy_meV_per_magnetic_atom": -89}, {"order": "parallel spins (0.3 to 2.5 μB on Cr)", "energy_meV_per_magnetic_atom": 0}]}, "structure": {"cell": {"a": 7.024, "b": 3.57, "c": 9.335, "beta": 99.65}, "sites": [["Ti", "2e", 0.1969, 0.25, 0.2789], ["Cr", "2e", 0.0874, 0.25, 0.5916], ["Cr", "2e", 0.3715, 0.25, 0.0058], ["Cr", "2e", 0.4587, 0.25, 0.5771], ["Cr", "2e", 0.6809, 0.25, 0.2272], ["Cr", "2e", 0.8638, 0.25, -0.0075], ["P", "2e", 0.0831, 0.25, 0.8319], ["P", "2e", 0.5734, 0.25, 0.8246], ["P", "2e", 0.7631, 0.25, 0.4986]], "relaxed_in": "r²SCAN", "starting_structure": "a guess, made by putting other elements into another crystal's structure, and relaxing or resizing it with learned potentials"}, "ground_state": {"method": "r²SCAN", "program": "dft", "energy_above_hull_meV_per_atom": 68}, "notes_on_the_results": {"notes": ["By their coarse meshes of k-points, the list's energies can be several meV off.", "Spins are opposed in all of the Cr3–Cr3 pairs at 2.42 Å and in all of the Cr2–Cr5 pairs at 2.43 Å.", "This is the lowest state found from 82 collinear starts. The list's distances and energies, per Cr, are from rougher runs with fewer k-points, on one structure close to the final one. With the two compared states relaxed and with the full k-points, this state lies 70 meV per Cr below the state that parallel spins led to. Some spins of a parallel start turned over by themselves, so there is no relaxed parallel state to compare with. One of the rougher runs did end with its spins parallel on Cr1 and Cr4 with Cr3 opposed (0.4 to 2.5 μB on Cr), at −0.9 on the list's scale. The list leaves out further states, from −84 up."]}}